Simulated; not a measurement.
{"formula": "BaSrCaMoO6", "space_group": "F-43m", "property": "large polarons", "method": {"name": "r²SCAN, by Fröhlich's model and Feynman's solution of it, from the band masses, the Born charges and the vibrations at Γ", "program": "dft", "known_error": "In our tests on six simple semiconductors and halides, the electrons' coupling lay within 20% of the value that follows from measurements in five (listed by Devreese, arXiv:cond-mat/0004497) and was half of it in CuCl (whose measured phonon we took from memory), and holes, edges of d or f bands and compounds of Pb, Bi or Po weren't tested."}, "notes": ["Masses are in electron masses, at the polar phonons' energy from each band edge, and α is the Fröhlich coupling. The model leaves out short-range forces, which can trap a carrier whatever its α.", "The remaining notes are on the crystal's structure and ground state.", "The gap in r²SCAN is typically 20 to 30% too narrow, by our tests."], "caution": "Some of these results are doubtful; see the notes after them.", "structure": {"cell": {"a": 8.322}, "sites": [["Ba", "4a", 0, 0, 0], ["Sr", "4b", 0.5, 0.5, 0.5], ["Ca", "4c", 0.25, 0.25, 0.25], ["Mo", "4d", 0.75, 0.75, 0.75], ["O", "24g", 0.5201, 0.25, 0.25]], "relaxed_in": "r²SCAN", "starting_structure": "a calculated one from the Materials Project"}, "values": {"electron_frohlich_coupling": null, "electron_polaron_binding_meV": null, "electron_polaron_mass_m_e": null, "hole_frohlich_coupling": null, "hole_polaron_binding_meV": null, "hole_polaron_mass_m_e": null, "mean_longitudinal_polar_phonon_meV": null}, "ground_state": {"method": "r²SCAN", "program": "dft", "energy_above_hull_meV_per_atom": 37, "magnetic_order": "none"}, "notes_on_the_results": {"notes": ["A vibration at Γ is imaginary, at 153i cm⁻¹, so the crystal would distort. That vibration's kinetic energy is 100% O.", "ε∞ is 4.37. What follows is for the undistorted crystal, and leaves out any vibration that stays imaginary with the long wave's own field. By the others, 1/ε∞ − 1/ε₀, as a mean over directions, is 0.231. The longitudinal polar modes that screen most lie between 17 and 94 meV. One mean stands for them only roughly. Of all this, only ε∞ counts as a value.", "Electrons, at X: the conductivity mass is 0.93, and α uses ⟨√m⟩² = 1.0. Summed over the polar modes, α is 4.27, and with a mean phonon of 48 meV the length √(ħ/2mω) is 8.7 Å. The polaron is bound by 218 meV, and its mass is 3.5. With the band's anisotropy, the coupling is taken to add to the polaron's mass as α = 4.93 would in a round band. By direction and band, the masses run from about 0.67 to 3.3 or more, so one mass stands for them only roughly. None of these numbers for the electrons counts as a value, since the crystal would distort.", "Holes, at Γ: the conductivity mass is 2.3, and α uses ⟨√m⟩² = 2.3, over 3 bands. Summed over the polar modes, α is 6.34, and with a mean phonon of 48 meV the length √(ħ/2mω) is 5.9 Å. The polaron is bound by 344 meV, and its mass is 25. The bands' mixing, which is left out, would make the polaron heavier. By direction and band, the masses run from about 1.2 to 14 or more, so one mass stands for them only roughly. The polaron's binding and mass are unsure, since so strongly coupled a carrier may well trap itself and hop, which a large polaron's model doesn't describe. None of these numbers for the holes counts as a value, since the crystal would distort."]}, "run_times": {"this_property": ["r²SCAN DFPT Γ-point phonons, permittivity and Born charges with their ground state (10 atoms, 5×5×5 k-mesh, further k-points of its own for the field's response): 41 s on 4 vCPUs (Intel Xeon 6975P-C).", "r²SCAN single point with band energies, 2 runs (10 atoms, 4×4×4 k-mesh): 10 s (bands at 49 k-points) and 14 s (bands at 56 k-points) on 4 vCPUs (Intel Xeon 6975P-C).", "Together these used 4.3 vCPU-minutes."]}}